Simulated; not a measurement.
{"formula": "Ca4Sb2O", "space_group": "I4/mmm", "property": "point defect", "of": {"defect": "interstitial Sb"}, "method": {"name": "HSE06 supercell at one k-point, with the atoms held where r²SCAN+rVV10 left them after a search in PBEsol, and corrected for its size", "program": "VASP 6.6.1, with our DFT code for the band gap and the permittivities, and pydefect 0.10.1 for the correction"}, "notes": ["Charges from −1 to −3 were calculated, in a supercell of 49 atoms whose images lie 10.4 Å apart. There, at one mean-value k-point, away from Γ, VASP relaxed eleven defect structures with PBEsol, and then, with r²SCAN+rVV10, the best at each charge that the defect held. A relaxation stops, often at its first step in the second functional, once it is predicted to gain under 4 meV more in the first or 8 meV in the second, and that gain is counted. One that runs out of steps may have up to 50 meV left. The size correction (after Kumagai and Oba) uses a static permittivity of 17 to 33 by axis.", "Only its likeliest places were calculated, so a lower one may have been missed. Only the nearest neighbours are listed, so longer bonds may be left out.", "The remaining notes are on the crystal's structure and ground state.", "The gap in r²SCAN+rVV10 is typically 20 to 30% too narrow, by our tests.", "With spin–orbit coupling a gap in r²SCAN+rVV10 is usually too narrow, so it needn't be nearer the real one than the gap without."], "caution": "Some of these results are doubtful; see the notes after them.", "structure": {"cell": {"a": 4.668, "c": 16.212}, "sites": [["Ca", "4c", 0, 0.5, 0], ["Ca", "4e", 0, 0, 0.1651], ["Sb", "4e", 0, 0, 0.3607], ["O", "2a", 0, 0, 0]], "relaxed_in": "r²SCAN+rVV10", "starting_structure": "a measured one from the Crystallography Open Database"}, "values": {"host_band_gap_eV": 1.54, "stable_charges": null, "transition_levels": [{"charges": "0/-1", "above_valence_band_eV": null, "below_conduction_band_eV": null}]}, "ground_state": {"method": "r²SCAN+rVV10", "program": "our DFT code", "energy_above_hull_meV_per_atom": 0, "magnetic_order": "none"}, "notes_on_the_results": {"notes": ["VASP then ran HSE06 on one of the defect's structures and on the perfect cell, with the atoms held. Those are the states that were stable in r²SCAN or might become so, and the hybrid hasn't tested any other charge. The valence-band top is the perfect cell's highest level, moved by r²SCAN's step from its k-point to the true top, and the gap of 1.5 eV is HSE06's by our DFT code. These values leave out spin–orbit coupling, which narrows the ground state's gap by 0.18 eV.", "The study in r²SCAN has these doubts. A separate search, for the crystal's doping limits, found this defect lower, with a formation energy at the valence-band top of 1.82 eV at a charge of +3, 1.94 eV at +2 and 2.13 eV at +1. So which charges are stable isn't settled, nor is any level or energy that this undercuts. The hybrid ran only on its structures, so a level beside a charge of +3, +2, +1, 0 and −1 isn't settled here either.", "As the Fermi level rises through the gap, the defect's charge seems to go from 0 to −1. (0/−1) isn't settled: at a charge of 0, not every starting structure settled in the search for a distortion that traps its hole. It isn't known whether the defect can turn positive.", "Counting from the valence-band top, the study from r²SCAN+rVV10's energies, in the same gap, has (0/−1) not settled.", "At a charge of −1, it has 1 Sb at 2.77 Å and 4 Ca at 2.91 to 3.10 Å, and one Sb atom has moved 1.4 Å away from it."], "on_the_method": {"known_error": "This sort of defect wasn't checked systematically, but donors' levels deeper than 0.1 eV were 0.3 eV from measured ones on average, and anion vacancies' 0.5 eV."}}, "run_times": {"this_property": ["Our DFT code, r²SCAN single point, 2 runs (7 atoms): 6 s (75 k-points) and 7 s (243 k-points) on 4 vCPUs (Intel Xeon Platinum 8488C).", "Our DFT code, r²SCAN single point with band energies, 5 runs (7 atoms, 75 k-points): from 4 s (bands at 5 k-points) to 8 s (bands at 55 k-points) on 4 vCPUs, summing to 29 s.", "Our DFT code, HSE06 single point with band energies (7 atoms, 147 k-points, bands at 2 k-points): 58 s on 16 vCPUs (AMD EPYC).", "Our DFT code, r²SCAN single point with band energies (7 atoms, 147 k-points, bands at 4 k-points): 7 s on 4 vCPUs (AMD EPYC).", "Our DFT code, r²SCAN DFPT Γ-point phonons, permittivity and Born charges with their ground state (7 atoms, 100 k-points, 600-point k-mesh for the density and further k-points of its own for the field's response): 37 s on 16 vCPUs (AMD EPYC).", "pydefect, finite-size charge corrections, 25 runs: 2 to 5 s each on 4 vCPUs, summing to 66 s.", "Its runs, timed or not, include those on the perfect crystal, and the semilocal search for the defect's structures."]}}